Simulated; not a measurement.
{"formula": "Pd5Au4", "space_group": "C2/m", "property": "relaxed structure and formation energy", "method": {"name": "r²SCAN", "program": "our DFT code", "known_error": "On alloys and other crystals with few anions or none in our tests, it missed measured formation enthalpies by 0.05 eV per atom and volumes by 1.5% on average. Its competing phases and elements may have used any of our builds. Put on one zero, their energies agreed within 0.13 meV per atom in nine of ten, but about one magnetic run in fifty ended in another state."}, "notes": ["A learned potential took the relaxation's first steps, and DFT finished it. No distortion of lower symmetry was looked for, except any that an order of spins or orbitals brings, so the crystal may be unstable against one.", "The values with spin–orbit coupling rest on a further run, with no atom moved. All the others leave it out. In our tests on six compounds, our DFT code and VASP differed by 0.01 eV per atom on average in the coupling's effect on the formation energy.", "The hull is built from a list of measured and predicted phases of these elements, in the same method. Most of those were relaxed by a learned potential and then loosely by DFT, which in a few left the potential's cell as it was.", "In our tests the cohesive energies of 22 transition metals missed by 0.4 eV per atom on average, and a compound carries its elements' errors in proportion.", "The states at the Fermi level are averaged over about 0.1 eV.", "A label such as Pd1 counts that element's sites, in the structure's order.", "The formation energy is relative to fcc Pd (ferromagnetic in r²SCAN, unlike the real metal; the moments lower that metal by about 10 meV per Pd atom) and fcc Au.", "Our list of phases has no other structure of this formula, so none was compared."], "values": {"formation_energy_eV_per_atom": -0.093, "energy_above_hull_meV_per_atom": 6, "cohesive_energy_eV_per_atom": 3.89, "band_gap_eV": 0.0, "states_at_fermi_level_per_eV_per_atom": 0.85, "unenhanced_sommerfeld_coefficient_mJ_per_K2_per_mol_of_atoms": 2.0, "density_g_per_cm3": 15.18, "volume_Å3_per_atom": 16.04, "magnetic_order": "none", "formation_energy_with_spin_orbit_eV_per_atom": -0.104, "band_gap_with_spin_orbit_eV": 0.0, "states_at_fermi_level_with_spin_orbit_per_eV_per_atom": 0.74, "dimensions_of_bonding": 3, "is_polar": false, "nearest_neighbours_Å": {"Pd–Au": 2.79}, "neighbours": {"Pd1": "6 Au (4 at 2.82 and 2 at 2.83 Å) and 6 Pd (4 at 2.82 and 2 at 2.84 Å) [cuboctahedron]", "Pd2": "6 Au at 2.79 to 2.85 Å and 6 Pd at 2.80 to 2.85 Å [cuboctahedron]", "Pd3": "8 Au (6 at 2.83, 1 at 2.84 and 1 at 2.86 Å) and 4 Pd (2 at 2.83, 1 at 2.84 and 1 at 2.85 Å) [cuboctahedron]", "Au1": "8 Pd (5 at 2.83 and 3 at 2.84 Å) and 4 Au at 2.84 Å [cuboctahedron]", "Au2": "9 Pd at 2.79 to 2.86 Å and 3 Au at 2.84 Å [cuboctahedron]"}, "lowest_mixture_of_other_formulas": [{"formula": "PdAu", "space_group": "I4_1/amd", "share_of_atoms": 0.778, "formation_energy_eV_per_atom": -0.111, "structure_is_from": "our own calculations"}, {"formula": "Pd3Au", "space_group": "Pm-3m", "share_of_atoms": 0.222, "formation_energy_eV_per_atom": -0.055, "structure_is_from": "the Materials Project"}], "energy_above_that_mixture_meV_per_atom": 6}, "structure": {"cell": {"a": 8.986, "b": 3.99, "c": 8.498, "beta": 108.59}, "sites": [["Pd", "2a", 0, 0, 0], ["Pd", "4i", 0.3328, 0, 0.1089], ["Pd", "4i", 0.3331, 0, 0.4438], ["Au", "4i", -0.0001, 0, 0.6671], ["Au", "4i", 0.3329, 0, 0.7802]], "relaxed_in": "r²SCAN", "before_relaxation": {"source": "a calculated one from the Alexandria database", "space_group": "C2/m", "cell": {"a": 9.028, "b": 4.045, "c": 8.568, "beta": 108.16}, "sites": [["Pd", "2a", 0, 0, 0], ["Pd", "4i", 0.3324, 0, 0.1091], ["Pd", "4i", 0.333, 0, 0.444], ["Au", "4i", 0.0001, 0, 0.6671], ["Au", "4i", 0.3334, 0, 0.7803]]}}, "notes_on_the_results": {"notes": ["The relaxed crystal is itself among the listed phases, one from Alexandria.", "No lower state came from starting with parallel or opposed spins."]}, "run_times": {"relaxation_and_ground_state": ["The learned potential PET-MAD, first guess at the structure, which DFT may not use (9 atoms): 11 s on 4 vCPUs (AMD EPYC).", "Our DFT code, r²SCAN single point, 4 runs (9 atoms): from 15 s (72 k-points, spin-polarised) to 18 s (240 k-points, light settings) on 4 vCPUs (AMD EPYC), summing to 65 s.", "Our DFT code, r²SCAN single point, 15 runs: from 7 s to 29 s (both of those: 9 atoms, 240 k-points, spin-polarised, light settings) on 16 vCPUs, summing to 4.0 min.", "Our DFT code, r²SCAN relaxation (9 atoms, 288 k-points, 6 steps): 13 s on 16 vCPUs (AMD EPYC).", "Our DFT code, r²SCAN single point with band energies (9 atoms, 320 k-points, bands at 432 k-points): 18 s on 16 vCPUs (AMD EPYC).", "Our DFT code, r²SCAN single point with density of states (9 atoms, 144 k-points, 1,152-point k-mesh for the density of states): 13 s on 16 vCPUs (AMD EPYC).", "Our DFT code, r²SCAN+SOC single point with density of states (9 atoms, 144 k-points, 1,152-point k-mesh for the density of states): 41 s on 16 vCPUs (AMD EPYC).", "Together these used 91 vCPU-minutes."]}}